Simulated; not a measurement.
{"property": "hyperfine couplings of a paramagnetic defect, as ESR and ENDOR would see them", "host": "monoclinic HfO₂", "formula": "HfO2", "defect": "La on a site of Hf next to a vacancy of O", "symbol": "La_Hf–v_O", "charge": 0, "spin_S": "1/2", "lies_on": "site 2 of O's 2 kinds (3 Hf at a mean 2.08 Å in the crystal)", "method": "Every coupling is calculated by DFT, and not measured, in the plane-wave PAW program VASP 6.6.1 (a patched build), with the tensors as in Szász, Hornos, Marsman and Gali (Phys. Rev. B 88, 075202). Each is under its method's name: the screened hybrid HSE06; DD-PBE0, an unscreened hybrid with a share of 1/ε∞ = 0.22 of exact exchange (with ε∞ from r²SCAN in our DFT code); the meta-GGA r²SCAN; or the GGA PBEsol. With less exact exchange a trapped carrier tends to spread further. The cell has 144 sites, on r²SCAN's lattice from our DFT code, with the Γ point alone, a cutoff of 400 eV and the PAW files Hf_sv, La_GW and O. The starting structure and the spin came from an earlier search over sites, shapes and spins, in r²SCAN and HSE06 in our DFT code. HSE06 relaxed it at that spin, aiming at forces under 0.05 eV/Å. Each method was then made self-consistent at that one structure and spin, from HSE06's orbitals. The contact term includes VASP's perturbative term for the core's polarisation at O, which VASP finds with a GGA's potential in every method. It leaves out the frozen core's polarisation at Hf and La. No quadrupole coupling is given for La and Hf, as the field gradient there depends too much on the PAW file or on spin–orbit coupling. The calculation is scalar-relativistic, with no spin–orbit coupling, and so has no g shift and no orbital term. It has no vibrations either. Nuclear spins, moments and abundances are from EasySpin's table, after Stone (IAEA INDC(NDS)-0658 and 0650).", "lab_check": "Couplings of a host's own d metal, or of a guest like it, with spin in its d shell are hardly checked, and may be as poor as those of other transition metals. For transition-metal guests' own nuclei, the method missed its check against 28 measured couplings: HSE06's median error in a coupling's size was 39%, with 8 within 30%. DD-PBE0's was 39%, r²SCAN's 51% and PBEsol's 48%. Even the 16 d³ and d⁵ ions of V to Fe, which have little orbital moment, were all too small in size in HSE06, by 30 to 57%. The 5 d⁷ and d⁸ ions of Co, Ni and Cu, whose orbital term is left out, were all too large, by 15 to 216%. For nuclei other than transition-metal guests' own, the method passed its check against 73 measured couplings of 45 centres: HSE06's median error in a coupling's size was 7%, with 65 within 30%. DD-PBE0's was 7%, r²SCAN's 10% and PBEsol's 19%. HSE06's median error in 16 measured quadrupole couplings' sizes was 8%, and 58 of 71 centres had the point group of their source's model. Signs weren't checked, and many of the measured values were read from abstracts or from others' tables. Another 8 measured centres have no finished calculation.", "known_error": "In tests in HSE06 on a few centres, the largest coupling of the atom with the most spin changed by up to 7% in a cell twice as large (5 centres, in SiC, AlN, Si₃N₄ and HfO₂), by up to 3% with a higher cutoff and finer grids (9 centres), and by under 1% when relaxed further (10). In the first two of those tests, weaker couplings changed by up to 11% and 6%. All of those were at the Γ point. For five more centres in smaller cells of InGaZnO₄, In₂O₃ and ZnO, three of them at a mean-value point, the higher cutoff and finer grids changed none by over 4%. In narrower gaps the spin reaches further, and the errors are larger: for Se⁺ in Si, in PBEsol, 512 sites on a mesh changed the nearest Si's coupling by about 20%, and a weaker one by over a factor of two. Each PAW file was tested on a few small radicals or free ions, against all-electron X2C in PySCF in the same functional, with the coupling's operator by our own code. Each isotope below has VASP's error in a for the worst test with s-like spin, and for the worst with pure p or d spin, whose a comes from polarisation alone, where there was such a test. Those errors are percentages of the all-electron HSE06 value, and a positive one lies on the side away from zero. With p or d spin, much of r²SCAN's and PBEsol's difference from HSE06 in a is this error in the core's treatment, so b and the atoms' spins compare the functionals more fairly. The field gradients weren't tested in that way. Quadrupole couplings of B, Zn, Ga, Ge and In may be somewhat off. Searching 61 defects again, with three times the random moves, found a lower state at 7 of their 183 stable charges (4%).", "definitions": "Couplings are for H = S·A·I, with the state's whole spin S, and include the sign of the isotope's magnetic moment. The isotropic part a is the contact term. The axial part b is half of the dipolar principal value of largest size, so an axial tensor has a + 2b along its axis and a − b across it. At g = 2, 28.0 MHz splits a line by 1 mT. Vzz is the electric field gradient's principal value of largest size, and η is |Vxx − Vyy|/|Vzz|. In the methods other than HSE06, b and Vzz are from the principal values whose axes lie nearest to HSE06's. An atom's spin is the net spin, in electrons, of all the space that is nearer to it than to any other atom, so a vacancy's is shared among its neighbours. The parts by angular momentum are those within its PAW sphere, which misses much of a diffuse orbital and can take in some of a neighbour's. Places are in Å from the defect's middle. They and the axes are in the Cartesian frame of the primitive cell below. A small v is a vacancy.", "notes": ["Spin lies in the d shell of Hf. Except in high-spin d⁵ and octahedral d³, the missing orbital term can change its couplings by up to a factor of three, or even their sign."], "structure_in_HSE06": {"in_words": "One La lies on a 7-fold site of Hf, with 7 O at 2.23 to 3.13 Å. A 3-fold site of O is empty, 1.81 Å from the La.", "atoms_as_element_x_y_z_spin": ["La 0.76 0.45 0.17 0.20", "Hf -2.02 -2.03 0.53 0.24", "O -0.27 2.30 0.87 0.00", "Hf -1.58 0.23 -2.19 0.23", "O 1.78 -0.99 1.65 0.00", "O 0.12 1.27 -1.94 0.02", "O 2.16 -1.05 -1.14 0.00", "O -2.99 -0.94 -1.08 0.09", "O -1.05 -1.10 2.19 0.04", "O 2.12 1.71 1.83 0.01", "O 2.55 1.77 -0.95 0.00", "O -0.18 -2.94 0.72 0.02", "O -0.35 -1.33 -2.72 0.04", "O -2.57 1.75 -0.88 0.03"]}, "spin_on_all_atoms_by_element": {"HSE06": {"Hf": 0.49, "La": 0.2, "O": 0.31}, "DD-PBE0": {"Hf": 0.49, "La": 0.2, "O": 0.31}, "r²SCAN": {"Hf": 0.49, "La": 0.2, "O": 0.31}, "PBEsol": {"Hf": 0.49, "La": 0.2, "O": 0.32}}, "isotopes": {"¹³⁹La": {"I": "7/2", "γ/2π_MHz/T": 6.061, "Q_barn": 0.2, "natural_abundance_percent": 99.91, "tests_on_radicals": {"with pure d spin": "none", "with s-like spin": {"all_electron_a_in_HSE06_MHz": 2920, "VASP's_error_percent": {"HSE06": -8, "r²SCAN": -11, "PBEsol": -17}}, "VASP's_error_in_b_in_HSE06_percent": -2}}, "¹⁷⁷Hf": {"I": "7/2", "γ/2π_MHz/T": 1.728, "Q_barn": 3.37, "natural_abundance_percent": 18.6, "tests_on_radicals": {"with pure d spin": "none", "with s-like spin": {"all_electron_a_in_HSE06_MHz": 511, "VASP's_error_percent": {"HSE06": 10, "r²SCAN": 10, "PBEsol": 12}}, "VASP's_error_in_b_in_HSE06_percent": -7}}, "¹⁷O": {"I": "5/2", "γ/2π_MHz/T": -5.774, "Q_barn": -0.0256, "natural_abundance_percent": 0.038, "tests_on_radicals": {"with s-like spin": {"all_electron_a_in_HSE06_MHz": -275, "VASP's_error_percent": {"HSE06": 3, "r²SCAN": 15, "PBEsol": 6}}, "with pure p spin": {"all_electron_a_in_HSE06_MHz": -58.8, "VASP's_error_percent": {"HSE06": 5, "r²SCAN": 69, "PBEsol": 19}}, "VASP's_error_in_b_in_HSE06_percent": 2}}}, "about_the_shells": "No symmetry was imposed on the runs. The approximate point group has those of the crystal's operations that keep the nearby atoms within 0.07 Å (0.2 Å in a flexible network, if its bonds match), and the main spins and their couplings within 15%, in HSE06 or on a mesh if one was run. Spins and tensors are averaged over it, since the supercell and its k-point often have less symmetry than the defect. Where they split like nuclei by more than that, the group found is too low. A shell is the nuclei of one element that lie about as far from the defect's middle and whose principal values match within about 5% of the largest, by symmetry or by chance. Its values are their mean, and its place, neighbours and axis are those of one of them. Only the defect's own atoms, those with the most spin and the most strongly coupled are given, and none that lies nearly as close to the defect's image in the next cell. The values are for one frozen structure, whose spin can be gathered on fewer atoms than ESR finds. A real centre that hops or tunnels between like distortions shows their average, and one on another of the host's sites may differ.", "approximate_point_group": "C1", "shells": [{"nucleus": "¹³⁹La", "count": 1, "role": "the defect's own", "place_Å": "0.76 0.45 0.17", "from_the_nearest_atom_with_the_most_spin_Å": 3.74, "neighbours": "7 O at 2.23 to 3.13 Å", "spin_on_each_atom": {"HSE06": 0.202, "DD-PBE0": 0.202, "r²SCAN": 0.203, "PBEsol": 0.198}, "spin_in_its_sphere_in_HSE06": {"s": 0.008, "p": 0.019, "d": 0.049, "f": 0.01}, "isotropic_a_MHz": {"HSE06": 393, "DD-PBE0": 391, "r²SCAN": 413, "PBEsol": 379}, "axial_b_MHz": {"HSE06": 43.6, "DD-PBE0": 44.0, "r²SCAN": 43.5, "PBEsol": 42.9}, "principal_values_in_HSE06_MHz": [480, 353, 345], "axis_of_b_in_HSE06": "0.83 0.50 0.27"}, {"nucleus": "¹⁷⁷Hf", "count": 1, "role": "the one with the most spin in HSE06", "place_Å": "-2.02 -2.03 0.53", "neighbours": "6 O at 2.06 to 2.17 Å", "spin_on_each_atom": {"HSE06": 0.236, "DD-PBE0": 0.235, "r²SCAN": 0.235, "PBEsol": 0.227}, "spin_in_its_sphere_in_HSE06": {"s": 0.005, "p": 0.008, "d": 0.088}, "isotropic_a_MHz": {"HSE06": 162, "DD-PBE0": 162, "r²SCAN": 164, "PBEsol": 168}, "axial_b_MHz": {"HSE06": 12.4, "DD-PBE0": 12.6, "r²SCAN": 11.9, "PBEsol": 12.5}, "principal_values_in_HSE06_MHz": [187, 152, 146], "axis_of_b_in_HSE06": "0.62 0.67 -0.40"}, {"nucleus": "¹⁷⁷Hf", "count": 1, "place_Å": "-1.58 0.23 -2.19", "from_the_nearest_atom_with_the_most_spin_Å": 3.57, "neighbours": "6 O at 2.01 to 2.24 Å", "spin_on_each_atom": {"HSE06": 0.231, "DD-PBE0": 0.229, "r²SCAN": 0.229, "PBEsol": 0.224}, "spin_in_its_sphere_in_HSE06": {"s": 0.003, "p": 0.008, "d": 0.107}, "isotropic_a_MHz": {"HSE06": 110, "DD-PBE0": 110, "r²SCAN": 111, "PBEsol": 115}, "axial_b_MHz": {"HSE06": 12.8, "DD-PBE0": 13.0, "r²SCAN": 12.2, "PBEsol": 13.1}, "principal_values_in_HSE06_MHz": [136, 98.8, 95.6], "axis_of_b_in_HSE06": "0.47 -0.26 0.85"}, {"nucleus": "¹⁷O", "count": 1, "place_Å": "-2.99 -0.94 -1.08", "from_the_nearest_atom_with_the_most_spin_Å": 2.17, "neighbours": "4 Hf at 2.15 to 2.29 Å", "spin_on_each_atom": {"HSE06": 0.087, "DD-PBE0": 0.087, "r²SCAN": 0.085, "PBEsol": 0.082}, "spin_in_its_sphere_in_HSE06": {"s": 0.002, "p": 0.021}, "isotropic_a_MHz": {"HSE06": -19.1, "DD-PBE0": -18.9, "r²SCAN": -22.7, "PBEsol": -15.9}, "core's_part_of_a_in_HSE06_MHz": 3.56, "axial_b_MHz": {"HSE06": -5.55, "DD-PBE0": -5.57, "r²SCAN": -5.87, "PBEsol": -4.97}, "principal_values_in_HSE06_MHz": [-30.2, -13.7, -13.3], "axis_of_b_in_HSE06": "0.83 0.28 0.48", "quadrupole_coupling_eQVzz/h_MHz": {"HSE06": 0.54, "DD-PBE0": 0.55, "r²SCAN": 0.59, "PBEsol": 0.56}, "η_in_HSE06": 0.46}, {"nucleus": "¹⁷O", "count": 1, "place_Å": "-2.99 -3.49 1.73", "from_the_nearest_atom_with_the_most_spin_Å": 2.12, "neighbours": "4 Hf at 2.12 to 2.29 Å", "spin_on_each_atom": {"HSE06": 0.015, "DD-PBE0": 0.015, "r²SCAN": 0.015, "PBEsol": 0.016}, "spin_in_its_sphere_in_HSE06": {"s": 0.002, "p": 0.009}, "isotropic_a_MHz": {"HSE06": -18.8, "DD-PBE0": -18.8, "r²SCAN": -20.0, "PBEsol": -20.0}, "core's_part_of_a_in_HSE06_MHz": 1.24, "axial_b_MHz": {"HSE06": -1.96, "DD-PBE0": -1.99, "r²SCAN": -2.09, "PBEsol": -2.0}, "principal_values_in_HSE06_MHz": [-22.7, -16.8, -16.8], "axis_of_b_in_HSE06": "0.34 0.68 -0.65", "quadrupole_coupling_eQVzz/h_MHz": {"HSE06": -1.01, "DD-PBE0": -1.0, "r²SCAN": -0.98, "PBEsol": -0.96}, "η_in_HSE06": 0.38}, {"nucleus": "¹⁷⁷Hf", "count": 1, "place_Å": "-3.73 -2.41 -2.52", "from_the_nearest_atom_with_the_most_spin_Å": 3.52, "neighbours": "7 O at 2.03 to 2.26 Å", "spin_on_each_atom": {"HSE06": 0.005, "DD-PBE0": 0.005, "r²SCAN": 0.006, "PBEsol": 0.007}, "spin_in_its_sphere_in_HSE06": {"d": 0.003}, "isotropic_a_MHz": {"HSE06": 13.9, "DD-PBE0": 14.2, "r²SCAN": 14.0, "PBEsol": 16.7}, "axial_b_MHz": {"HSE06": 0.62, "DD-PBE0": 0.64, "r²SCAN": 0.64, "PBEsol": 0.7}, "principal_values_in_HSE06_MHz": [15.2, 13.5, 13.0], "axis_of_b_in_HSE06": "0.13 0.75 0.65"}, {"nucleus": "¹⁷O", "count": 1, "place_Å": "-0.35 -1.33 -2.72", "from_the_nearest_atom_with_the_most_spin_Å": 3.72, "neighbours": "3 Hf at 2.06 to 2.17 Å", "spin_on_each_atom": {"HSE06": 0.042, "DD-PBE0": 0.042, "r²SCAN": 0.041, "PBEsol": 0.04}, "spin_in_its_sphere_in_HSE06": {"s": 0.001, "p": 0.007}, "isotropic_a_MHz": {"HSE06": -9.82, "DD-PBE0": -9.86, "r²SCAN": -11.6, "PBEsol": -8.86}, "core's_part_of_a_in_HSE06_MHz": 1.07, "axial_b_MHz": {"HSE06": -1.9, "DD-PBE0": -1.92, "r²SCAN": -2.24, "PBEsol": -1.65}, "principal_values_in_HSE06_MHz": [-13.6, -8.12, -7.72], "axis_of_b_in_HSE06": "0.13 -0.07 0.99", "quadrupole_coupling_eQVzz/h_MHz": {"HSE06": 1.59, "DD-PBE0": 1.55, "r²SCAN": 1.41, "PBEsol": 1.31}, "η_in_HSE06": 0.51}, {"nucleus": "¹⁷O", "count": 1, "place_Å": "-1.05 -1.10 2.19", "from_the_nearest_atom_with_the_most_spin_Å": 2.13, "neighbours": "3 Hf at 2.08 to 2.13 Å and 1 La at 3.13 Å", "spin_on_each_atom": {"HSE06": 0.036, "DD-PBE0": 0.036, "r²SCAN": 0.035, "PBEsol": 0.035}, "spin_in_its_sphere_in_HSE06": {"s": 0.001, "p": 0.008}, "isotropic_a_MHz": {"HSE06": -7.94, "DD-PBE0": -7.93, "r²SCAN": -9.33, "PBEsol": -6.94}, "core's_part_of_a_in_HSE06_MHz": 1.38, "axial_b_MHz": {"HSE06": -2.16, "DD-PBE0": -2.17, "r²SCAN": -2.36, "PBEsol": -1.78}, "principal_values_in_HSE06_MHz": [-12.2, -5.86, -5.7], "axis_of_b_in_HSE06": "-0.14 -0.64 0.76", "quadrupole_coupling_eQVzz/h_MHz": {"HSE06": -1.11, "DD-PBE0": -1.14, "r²SCAN": -1.27, "PBEsol": -1.21}, "η_in_HSE06": 0.78}], "agreement_between_methods": {"about": "Each is against HSE06. The overlap is 1 − Σ|s − s′|/Σ(|s| + |s′|) over all atoms, and is 1 where their spins are the same. The counts and the mean are over the shells above that have a principal value of 5 MHz or more in HSE06, and the mean is of the changes' sizes, in the principal value whose axis lies nearest to that of HSE06's largest. DD-PBE0 has nearly HSE06's share of exact exchange in this host, so their agreement is little test.", "DD-PBE0": {"overlap_of_the_atoms'_spins": 1.0, "shells_with_the_same_sign_of_a": "8 of 8", "same_strongest_shell": true, "mean_change_in_the_largest_principal_value_percent": 1}, "r²SCAN": {"overlap_of_the_atoms'_spins": 0.99, "shells_with_the_same_sign_of_a": "8 of 8", "same_strongest_shell": true, "mean_change_in_the_largest_principal_value_percent": 7}, "PBEsol": {"overlap_of_the_atoms'_spins": 0.97, "shells_with_the_same_sign_of_a": "8 of 8", "same_strongest_shell": true, "mean_change_in_the_largest_principal_value_percent": 9}}, "host_crystal": {"space_group": "P2_1/c", "primitive_cell_Å": ["5.1136 0.0000 -0.0068", "0.0000 5.1816 0.0000", "-0.8647 0.0000 5.2237"], "supercell_matrix": [[-1, 2, -1], [1, 2, 1], [2, -1, -1]], "nearest_image_Å": 12.4}, "run_times": ["a rough start in PBEsol or PBEsol+U, an HSE06 relaxation, and the couplings in HSE06 and then in the three other methods, in VASP (143 atoms): 9,127 s on 16 vCPUs (AMD EPYC)."]}